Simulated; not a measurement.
{"film": "amorphous In–Zn oxide (In:Zn = 1:2)", "defect": "one H in an oxygen vacancy", "method": "Plane-wave PAW DFT in VASP 6.6.1, with the potentials In_d, Ga_d_GW, Zn, O and H, at 450 eV, in a periodic amorphous cell of about 72 metal atoms, made self-consistent at the one k-point (¼, ¼, ¼). Each run begins with a rough one in PBEsol, which in a charged cell gives a BRMIX warning, as it starts from neutral atoms. Every run is a single point at a structure that r²SCAN relaxed in our DFT code, in a cell that a learned potential had quenched. A defect's structure is a minimum from a search about one site. It needn't be the lowest there, nor its charge the stable one. The cell has one defect for about 100 O, and a uniform background cancels any charge. Its O are matched to the perfect film's by the least movement, which also names any vacant site, and a distance from the defect is from the nearest of that site and its H. r²SCAN and LAK are meta-GGAs, and HSE06 is a screened hybrid. A quadrupole coupling, as NMR sees it, is C_Q = eQV_zz/h, where V_zz is the largest principal value in size of the electric field gradient at the nucleus, with the atoms at rest and no spin. η is that tensor's asymmetry, from 0 to 1, and near 1 the sign of C_Q means little. Q is 2.85783 for ²H, −25.58 for ¹⁷O, 772 for ¹¹⁵In, 107 for ⁷¹Ga and 122 for ⁶⁷Zn, in mb (Pyykkö, Mol. Phys. 116, 1328, 2018), the last good to 8%. The cores are frozen, so their polarisation is left out. The atoms described are any H, any hydroxyl's O, the nearest metal to any H on metal and, where electrons are trapped, the nearby metal or pair of metals whose spheres gain most s electrons in r²SCAN. Beside an H, those must also match the metals that hold the electrons in our DFT code. If that leaves no O or no metal, the most changed one is added, which is that within 4 Å whose 1s level the defect moves most, up or down. In, Ga and Zn count as bonded to O within 2.65, 2.35 and 2.5 Å, and to H within 2.45, 2.2 and 2.25, and H to O within 1.3.", "film's_making": "The film is modelled by 7 cubic, periodic and stoichiometric cells of 156 atoms, with no surface and no hydrogen of their own. A learned potential cooled each from a melt, at 10 K/ps from 1,900 to 700 K, at no pressure. 1 more of this film's cells was dropped for beginning to crystallise. r²SCAN relaxed the cells to zero pressure, though a cube keeps a shear stress of about 1 GPa, and aged them: it put a vacancy (neutral, and +2) or a proton at each O, or a hydride beside each metal atom, relaxed, undid that and relaxed again, and kept any form that was over 0.04 eV lower with no O–O or metal–metal bond. A wider search can still find lower ones. A sputtered or ALD film isn't made so, and its structure may differ.", "known_errors": "Against PySCF's r²SCAN with all electrons in 11 small molecules, the gradients at In, Ga and Zn were on average 10 to 12% too small with the usual potentials, and 2 to 4% with semicore ones, which free the next s and p shells. With either they were about 4% too small at O, and 3% too large at H. In four cells of amorphous InGaZnO₄, semicore potentials raised In's by 10%, Ga's by 9% and Zn's by 4%. No value here is corrected for that. In five defects' cells with the usual potentials, a cutoff of 600 eV or four k-points moved an element's in r²SCAN by under 1% on average. No larger cell was tried, and no second code has repeated a film.", "lab_check": "Against seven measured couplings of Zn, Ga and O in crystalline oxides and hydroxides, r²SCAN's median miss was 20%, which misses our bar of 15%, LAK's 20% and HSE06's 18%. r²SCAN's were 20 to 26% too small at three Ga, 43% at the one Zn, and up to 17% too large at three O. With semicore potentials, which we tried afterwards, its median miss was 18%. We found none at In or H, or in a film.", "series": "Quadrupole couplings: single H atoms in oxygen vacancies in amorphous In–Zn oxide (In:Zn = 1:2)", "cell": {"name": "cell 3, site 80", "atoms_with_no_defect": "In24 Zn48 O84", "side_Å": 12.44, "film's_density_g/cm³": 6.17}, "charge": "+1", "hydrogen_is": "H on metal", "metals_about_the_vacant_site_in_the_perfect_film": "Zn4", "atoms_within_4_Å_of_the_defect_or_described_below,_by_their_numbers_in_this_cell,_xyz_in_Å": "the vacant site: 0.19 0.08 -0.41; H 155: 0.00 0.00 0.00; Zn 71: -0.93 1.36 0.17; Zn 32: 1.69 -0.39 0.56; Zn 56: -0.77 -0.85 -1.89; Zn 41: 1.32 1.67 -1.74; O 114: 0.39 0.30 -2.88; O 143: 2.73 0.26 -1.02; O 87: -0.84 2.36 -1.59; O 97: -2.26 -1.44 -0.83; O 86: 1.84 0.87 2.07; O 154: 1.75 -2.21 1.19; Zn 62: 2.16 -0.71 -2.71; O 104: -0.63 2.81 1.43; O 113: -2.86 1.57 0.46; O 120: 1.64 3.06 -0.39; Zn 50: 1.32 2.73 1.51; Zn 64: -2.53 -2.24 0.99; O 117: 2.18 -2.53 -2.03; Zn 26: -3.60 0.16 -0.67; O 129: -1.18 0.66 3.55; O 100: -0.73 -2.33 -3.23; Zn 45: -0.83 1.97 -3.62; Zn 70: 1.94 -3.48 -0.27; In 3: 0.88 0.04 3.89", "nuclei": [{"nucleus": "²H of atom 155", "is": "an H on metal", "neighbours_(and_how_many_O_each_metal_has)": "Zn at 1.66 Å (3 O), Zn at 1.82 Å (3 O), Zn at 2.21 Å (3 O); nearest O at 2.81 and 2.91 Å", "C_Q_MHz": {"r²SCAN": 0.053, "LAK": 0.054, "HSE06": 0.055}, "η": {"r²SCAN": 0.4, "LAK": 0.41, "HSE06": 0.42}}, {"nucleus": "¹⁷O of atom 114", "is": "the most changed O within 4 Å", "neighbours_(and_how_many_O_each_metal_has)": "Zn at 1.91 Å (3 O), Zn at 2.00 Å (5 O), Zn at 2.04 Å (4 O), Zn at 2.20 Å (5 O)", "from_the_defect_Å": 2.49, "in_the_perfect_film": "Zn at 2.05 Å (5 O), Zn at 2.08 Å (4 O), Zn at 2.09 Å (4 O), Zn at 2.11 Å (5 O), Zn at 2.36 Å (6 O)", "moved_from_there_Å": 0.43, "in_the_perfect_film_in_r²SCAN": {"C_Q_MHz": -2.75, "η": 0.89}, "C_Q_MHz": {"r²SCAN": 2.77, "LAK": 2.65, "HSE06": 2.8}, "η": {"r²SCAN": 0.32, "LAK": 0.33, "HSE06": 0.3}}, {"nucleus": "⁶⁷Zn of atom 71", "is": "the nearest metal to an H on metal", "neighbours": "O at 1.94, 1.96 and 2.03 Å; H at 1.66 Å; nearest metal Zn at 2.95 Å", "from_the_defect_Å": 1.66, "in_the_perfect_film": "O at 1.88, 1.94, 1.95 and 2.11 Å; nearest metal Zn at 2.83 Å", "moved_from_there_Å": 0.1, "in_the_perfect_film_in_r²SCAN": {"C_Q_MHz": -26.3, "η": 0.87}, "C_Q_MHz": {"r²SCAN": -13.1, "LAK": -13.5, "HSE06": -13.9}, "η": {"r²SCAN": 0.81, "LAK": 0.79, "HSE06": 0.77}}], "other_atoms_within_4_Å": {"columns": "the atom (and its neighbours), its distance from the defect in Å, C_Q in MHz in the perfect film in r²SCAN, the same here in r²SCAN, LAK and HSE06, and η here in r²SCAN", "rows": ["Zn 32 (3 O and 1 H, was 4 O) 1.82 -14.5 21.7 21.8 21.9 0.44", "Zn 56 (3 O and 1 H, was 4 O) 2.00 43.5 46.6 47.4 47.4 0.61", "Zn 41 (5 O, was 6 O) 2.36 10.2 -23.7 -24.2 -24.6 0.69", "O 143 (InZn3) 2.62 -3.17 -3.27 -3.11 -3.43 0.89", "O 87 (Zn5) 2.77 2.53 -1.54 -1.48 -1.59 0.51", "O 97 (InZn3) 2.81 2.53 2.88 2.75 2.88 0.55", "O 86 (InZn3) 2.91 -2.84 -2.64 -2.56 -2.75 0.58", "O 154 (Zn4) 3.06 -2.60 -2.59 -2.41 -2.71 0.39", "Zn 62 (4 O) 3.13 -12.7 14.7 15.0 15.2 0.84", "O 104 (InZn3) 3.22 3.51 3.38 3.24 3.50 0.30", "O 113 (In2Zn2) 3.29 1.34 1.35 1.26 1.45 0.89", "O 120 (InZn3) 3.31 -1.58 -1.20 -1.10 -1.37 0.66", "Zn 50 (4 O) 3.38 -6.0 -5.9 -6.1 -6.1 0.23", "Zn 64 (4 O) 3.52 34.6 32.2 32.9 32.6 0.37", "O 117 (Zn4) 3.66 2.59 2.61 2.52 2.68 0.68", "Zn 26 (4 O) 3.67 11.7 -12.4 -12.7 -12.8 0.84", "O 129 (In3Zn) 3.80 2.61 2.76 2.62 2.96 0.70", "O 100 (InZn3) 3.83 -2.19 -1.82 -1.62 -2.01 0.71", "Zn 45 (5 O) 3.87 -12.1 -11.8 -12.0 -12.2 0.46", "Zn 70 (4 O) 3.97 16.3 16.1 16.7 16.6 0.89", "In 3 (6 O) 3.99 168 173 171 181 0.60"]}, "run_times": ["r²SCAN ground state, with core levels and field gradients, in VASP, 2 runs (156 atoms): 479 to 632 s each on 16 vCPUs (AMD EPYC, Intel Xeon).", "LAK ground state, with core levels and field gradients, in VASP (156 atoms): 667 s on 16 vCPUs (Intel Xeon).", "HSE06 ground state, with core levels and field gradients, in VASP (156 atoms): 2,549 s on 16 vCPUs (AMD EPYC)."]}